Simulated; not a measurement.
{"formula": "MoMnCo2", "space_group": "Fm-3m", "property": "Bader charges", "method": {"name": "r²SCAN, with Bader's analysis of the density", "program": "our DFT code", "known_error": "In our tests on over 100 crystals, our DFT code's and VASP's mean charges of an element differed by 0.01 e in the median, and by about 0.3 e at most, in perchlorates, where our DFT code's match a calculation with all the electrons."}, "notes": ["A Bader charge is not an oxidation state: in a salt it's usually smaller, and in an alloy it also counts how the atoms share the space.", "Our own script averages the atoms' charges, and gives any maximum of the density on a bond between two like atoms of a non-metal or metalloid to those atoms.", "Electrons between the atoms, as in an electride, count as an atom's unless the density has a maximum there.", "The remaining notes are on the crystal's structure and ground state.", "r²SCAN puts the magnetic metals Cr, Fe and Co too low in energy beside many of their compounds, so one that has been made can seem unstable, most of all where that element is among its competing phases.", "r²SCAN can give a metal moments that are too large, or that the real one lacks, and can choose the wrong order."], "caution": "The crystal's structure or ground state is in some doubt; see the notes after the results.", "structure": {"cell": {"a": 5.874}, "sites": [["Mo", "4a", 0, 0, 0], ["Mn", "4b", 0.5, 0.5, 0.5], ["Co", "8c", 0.25, 0.25, 0.25]], "relaxed_in": "r²SCAN", "starting_structure": "a calculated one from the Alexandria database"}, "values": {"mean_charges_e": {"Mo": 0.42, "Mn": 0.48, "Co": -0.45}, "mean_basin_volumes_Å3": {"Mo": 14.6, "Mn": 10.9, "Co": 12.6}}, "ground_state": {"method": "r²SCAN", "program": "our DFT code", "energy_above_hull_meV_per_atom": 47, "magnetic_order": "ferromagnetic"}, "notes_on_the_results": {"notes": ["The remaining notes are on the crystal's structure and ground state.", "The crystal's relaxation moved far from the starting structure.", "The crystal's relaxation began in space group I4/mmm with 4 atoms in the primitive cell, and ended within 0.03 Å of the higher symmetry of space group Fm-3m."]}, "run_times": {"this_property": ["Our DFT code, r²SCAN single point with Bader charges (4 atoms, 16×16×16 k-mesh, spin-polarised): 55 s on 4 vCPUs (Intel Xeon)."]}}